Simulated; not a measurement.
{"formula": "Ti5InGa4", "space_group": "P4/mmm", "property": "electric field gradients and quadrupole couplings", "method": {"name": "r²SCAN", "program": "dft", "known_error": "In our tests on 74 crystals, 83 quadrupole couplings of various elements lay typically 10% from the measured ones, and within 25% four times in five, though small ones can be far off."}, "notes": ["The gradients are for atoms at rest. Vzz is the tensor's principal value of largest size. A coupling is the size of eQVzz/h, for the isotope's tabulated quadrupole moment Q (Stone, IAEA, INDC(NDS)-0833, 2021). A site's number counts its element's sites in the structure's order.", "Spin–orbit coupling is left out, which can move the gradients at and beside In. In our tests it moved some heavy elements' by next to nothing, and Bi's in Bi₂Se₃ by over half."], "caution": "Some of these results are doubtful; see the notes after them.", "values": {"sites": {"Ti1": {"Vzz_1e21_V_per_m2": 3.12, "asymmetry": 0.0, "isotope": "49Ti", "quadrupole_coupling_size_MHz": 18.6, "highest_NQR_line_MHz": 3.99}, "Ti2": {"Vzz_1e21_V_per_m2": 3.13, "asymmetry": 0.0, "isotope": "49Ti", "quadrupole_coupling_size_MHz": 18.7, "highest_NQR_line_MHz": 4.01}, "Ti3": {"Vzz_1e21_V_per_m2": 3.5, "asymmetry": 0.0, "isotope": "49Ti", "quadrupole_coupling_size_MHz": 20.9, "highest_NQR_line_MHz": 4.48}, "In": {"Vzz_1e21_V_per_m2": -10.8, "asymmetry": 0.0, "isotope": "115In", "quadrupole_coupling_size_MHz": 202, "highest_NQR_line_MHz": 33.6}, "Ga1": {"Vzz_1e21_V_per_m2": -8.6, "asymmetry": 0.0, "Vzz_axis": "along c", "isotope": "69Ga", "quadrupole_coupling_size_MHz": 35.6, "highest_NQR_line_MHz": 17.8}, "Ga2": {"Vzz_1e21_V_per_m2": -8.56, "asymmetry": 0.0, "Vzz_axis": "along c", "isotope": "69Ga", "quadrupole_coupling_size_MHz": 35.4, "highest_NQR_line_MHz": 17.7}}}, "structure": {"cell": {"a": 2.843, "c": 19.969}, "sites": [["Ti", "1a", 0, 0, 0], ["Ti", "2g", 0, 0, 0.1955], ["Ti", "2g", 0, 0, 0.3867], ["In", "1d", 0.5, 0.5, 0.5], ["Ga", "2h", 0.5, 0.5, 0.0974], ["Ga", "2h", 0.5, 0.5, 0.2917]], "relaxed_in": "r²SCAN", "starting_structure": "a calculated one from the Alexandria database"}, "ground_state": {"method": "r²SCAN", "program": "dft", "energy_above_hull_meV_per_atom": 18, "magnetic_order": "none"}, "notes_on_the_results": {"notes": ["By Löwdin's projections, Ga1's p orbital along the axis of Vzz holds 1.00 electrons, and the two across it 0.76 each on average; Ga2's p orbital along the axis of Vzz holds 1.01 electrons, and the two across it 0.76 each on average. These counts move charge from anions to cations, so they compare only between sites with like neighbours, and to about 0.03 electron. In our tests such counts followed large changes of a gradient, but not always those of about 10%.", "At Ti1, Ti2, Ti3 and In, a coarser mesh of k-points may change the gradient by up to a quarter, or by 0.04 × 10²¹ V/m² where it is small."]}, "run_times": {"this_property": ["r²SCAN single point with electric field gradients (10 atoms, 2,400 k-points): 18 s on 16 vCPUs (AMD EPYC).", "r²SCAN single point with electric field gradients (10 atoms, 1,156 k-points): 35 s on 4 vCPUs (AMD EPYC).", "r²SCAN single point (10 atoms, 576 k-points): 33 s on 4 vCPUs (AMD EPYC).", "Together these used 9.3 vCPU-minutes."]}}